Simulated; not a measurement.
{"formula": "CeNbO4Cl", "space_group": "C2/m", "property": "effective masses", "method": {"name": "r²SCAN without spin–orbit coupling or phonons, as the bare bands' conductivity masses, averaged over each edge's carriers at 300 K", "program": "The DFT code and BoltzTraP2 26.3.1"}, "notes": ["A carrier's mass is the harmonic mean over directions.", "The distance to the next band is the least at one k-point, among the states within 0.1 eV of the edge.", "A density-of-states mass gives the effective density of states at 300 K, and can lie under the conductivity mass where a band isn't parabolic.", "Values are capped at 50 mₑ. A heavier mass is only rough, and the interpolation's noise can make it far too light.", "Coordinates of k are in the reciprocal axes of the conventional cell.", "The remaining notes are on the crystal's structure and ground state.", "The gap in r²SCAN is typically 20 to 30% too narrow, by our tests."], "caution": "Some of these results are doubtful; see the notes after them.", "structure": {"cell": {"a": 10.602, "b": 7.237, "c": 6.943, "beta": 109.14}, "sites": [["Ce", "4i", 0.232, 0, 0.1248], ["Nb", "4i", 0.3671, 0, 0.7402], ["O", "4i", 0.3064, 0, 0.4625], ["O", "4i", 0.4487, 0, 0.1702], ["O", "8j", 0.2084, 0.3051, 0.1596], ["Cl", "4i", 0.0047, 0, 0.7655]], "relaxed_in": "r²SCAN", "starting_structure": "a calculated one from the Alexandria database"}, "values": {"electron_mass_mₑ": "over 50", "electron_masses_by_direction_mₑ": {"along b": 43, "at 12° from a": "over 50", "at 12° from the normal to the ab plane": "over 50"}, "electron_density_of_states_mass_mₑ": 22, "effective_density_of_conduction_states_at_300_K_per_cm3": 2.6e+21, "conduction_bottom_at": "zone-boundary point k = (0, 0, 0.5)", "distance_to_the_next_conduction_band_eV": 0.0, "hole_mass_mₑ": 2.2, "hole_masses_by_direction_mₑ": {"along c": 0.73, "normal to the bc plane": "over 50", "along b": "over 50"}, "hole_density_of_states_mass_mₑ": 8.7, "effective_density_of_valence_states_at_300_K_per_cm3": 6.4e+20, "valence_top_at": "Γ", "distance_to_the_next_valence_band_eV": 0.14}, "ground_state": {"method": "r²SCAN", "program": "dft", "energy_above_hull_meV_per_atom": 60, "magnetic_order": "none"}, "notes_on_the_results": {"notes": ["Electrons, whose edge lies at the zone-boundary point k = (0, 0, 0.5): 43.2 mₑ along b, 63 at 12° from a and 76 at 12° from the normal to the ab plane, with a harmonic mean of 57. Their density-of-states mass, with all bands and valleys, is 21.9 mₑ. At the edge's own wavevector, the next band lies 0.07 eV higher. Among the states within 0.1 eV of the edge, that vertical distance falls to zero.", "Holes, whose edge lies at Γ: 0.73 mₑ along c, 90 normal to the bc plane and 170 along b, with a harmonic mean of 2.17. Their density-of-states mass, with all bands and valleys, is 8.70 mₑ. At the edge's own wavevector, the next band lies 0.24 eV lower. Among the states within 0.1 eV of the edge, that vertical distance falls to about 0.14 eV.", "The conduction band may be cerium's 4f, which r²SCAN misplaces."], "on_the_method": {"known_error": "We have no test on bands as narrow as its electrons', whose masses depend strongly on the functional, and whose real carriers often hop as small polarons."}}, "run_times": {"this_property": ["r²SCAN single point with band energies, 5 runs (14 atoms, 48 k-points): from 12 s (bands at 300 k-points) to 21 s (bands at 320 k-points) on 16 vCPUs (Intel Xeon), summing to 83 s.", "BoltzTraP2, band interpolation and Boltzmann transport (14 atoms, 18 bands, 589 irreducible k-points): 9 s on 4 vCPUs (AMD EPYC).", "Together these used 23 vCPU-minutes."]}}